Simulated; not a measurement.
{"formula": "PrFe4P12", "space_group": "Im-3", "property": "relaxed structure and formation energy", "method": {"name": "r²SCAN", "program": "our DFT code", "known_error": "On compounds of trivalent lanthanides with 4f in the core in our tests, it missed measured volumes by 1.5% and five formation enthalpies by 0.1 eV per atom on average. Its competing phases and elements may have used one too. Put on one zero, their energies agreed within 0.13 meV per atom in nine of ten, but about one magnetic run in fifty ended in another state."}, "notes": ["A learned potential took the relaxation's first steps, and DFT finished it. No distortion of lower symmetry was looked for, except any that an order of spins or orbitals brings, so the crystal may be unstable against one.", "The hull is built from a list of measured and predicted phases of these elements, in the same method. Most of those were relaxed by a learned potential and then loosely by DFT, which in a few left the potential's cell as it was.", "The states at the Fermi level are averaged over about 0.1 eV.", "Our list of phases has no other structure of this formula, so none was compared.", "Pr is calculated as trivalent, with its 4f electrons held in the core, so their moment and levels are left out. Its PAW file is pslibrary's, regenerated with an added f projector that was set by agreement with VASP.", "Holding 4f in the core leaves false steps in formation energy from one lanthanide to the next. The energy above the hull mostly cancels these steps. r²SCAN puts the magnetic metals Cr, Fe and Co too low in energy beside many of their compounds, so one that has been made can seem unstable, most of all where that element is among its competing phases. In our tests, the formation energies of CoSb, Co₂P, Zr₂Co, HfCo₂, FeGe, FeSi and Cr₃Si lay about 0.1 to 0.2 eV per atom above measured ones, but those of Pt's alloys with Cr or Fe (CrPt₃, FePt, FePt₃ and Fe₃Pt) lay about as far below. A frozen 4f shell overstates the lanthanides' contraction. In our r²SCAN tests against measured cells, insulators' volumes were typically 2% too large with Pr or Nd and 1 to 2% too small with Dy to Tm, against 0.5% too large with Y, La or Lu."], "values": {"formation_energy_eV_per_atom": -0.538, "energy_above_hull_meV_per_atom": 16, "band_gap_eV": 0.0, "states_at_fermi_level_per_eV_per_atom": 0.37, "unenhanced_sommerfeld_coefficient_mJ_per_K2_per_mol_of_atoms": 0.88, "density_g_per_cm3": 5.16, "volume_Å3_per_atom": 13.95, "magnetic_order_without_4f_moments": "none", "dimensions_of_bonding": 3, "is_polar": false, "nearest_neighbours_Å": {"Fe–P": 2.25, "Pr–P": 3.0}, "neighbours": {"Pr": "12 P at 3.00 Å and 8 Fe at 3.38 Å [distorted PrP₁₂ icosahedron]", "Fe": "6 P at 2.25 Å and 2 Pr at 3.38 Å [FeP₆ octahedron, angles 82 to 98°]", "P": "2 Fe at 2.25 Å, 2 P at 2.28 and 2.36 Å and 1 Pr at 3.00 Å"}, "shortest_distances_of_other_pairs_Å": {"Fe–Fe": 3.9}, "lowest_mixture_of_other_formulas": [{"formula": "FeP2", "space_group": "Pnnm", "share_of_atoms": 0.441, "formation_energy_eV_per_atom": -0.433, "structure_is_from": "the Materials Project"}, {"formula": "FeP4", "space_group": "C2/c", "share_of_atoms": 0.441, "formation_energy_eV_per_atom": -0.353, "structure_is_from": "the Materials Project"}, {"formula": "PrP", "space_group": "Fm-3m", "share_of_atoms": 0.118, "formation_energy_eV_per_atom": -1.764, "structure_is_from": "the Materials Project"}], "energy_above_that_mixture_meV_per_atom": 16}, "measured": ["Measured at an unlisted temperature: a = 7.813 Å (Journal of Alloys and Compounds 323, 516, 2001; COD 1526596). The relaxed volume is 0.6% smaller. In the measured cell, the relaxed fractional coordinates put every atom within 0.02 Å of its measured place.", "Measured: Sommerfeld coefficient 82.4 mJ/(K²·mol of atoms) (filled skutterudite, in 6 T magnetic field, field-induced heavy-fermion state, approximate).", "Measured: Sommerfeld coefficient 70.6 mJ/(K²·mol of atoms) (filled skutterudite, Cel/T in 6 T field, approximate).", "Measured: band gap 0 eV (filled skutterudite, a metal, no gap).", "Measured: volume 14.03 Å³/atom (diffraction)."], "structure": {"cell": {"a": 7.798}, "sites": [["Pr", "2a", 0, 0, 0], ["Fe", "8c", 0.25, 0.25, 0.25], ["P", "24g", 0, 0.1511, 0.3536]], "relaxed_in": "r²SCAN", "before_relaxation": {"source": "a measured one from the Crystallography Open Database", "space_group": "Im-3", "cell": {"a": 7.813}, "sites": [["Pr", "2a", 0, 0, 0], ["Fe", "8c", 0.25, 0.25, 0.25], ["P", "24g", 0, 0.1508, 0.3521]]}}, "notes_on_the_results": {"notes": ["The formation energy is relative to double hcp Pr, ferromagnetic bcc Fe and black P (measured enthalpies usually start from red P or else from white P, which lies higher).", "The relaxed crystal is itself among the listed phases, one from the Materials Project, and the Materials Project or the COD lists a sample in its space group.", "No lower state came from starting with parallel or opposed spins. The first, coarse run had moments, which died in the relaxation."]}, "run_times": {"relaxation_and_ground_state": ["Our DFT code, r²SCAN single point, 7 runs (17 atoms): from 11 s (4×4×4 k-mesh, spin-polarised) to 77 s (108 k-points, spin-polarised, light settings) on 4 vCPUs (Intel Xeon), summing to 3.2 min.", "Our DFT code, r²SCAN single point, 2 runs (spin-polarised, light settings): 13 s (17 atoms, 5×5×5 k-mesh) and 42 s (34 atoms, 54 k-points) on 16 vCPUs.", "Our DFT code, r²SCAN relaxation, 4 runs (17 atoms, 6×6×6 k-mesh, spin-polarised): from 16 s (5 steps) to 65 s (7 steps) on 16 vCPUs (Intel Xeon), summing to 2.6 min.", "Our DFT code, r²SCAN single point (34 atoms, 54 k-points, spin-polarised, light settings): 26 s on 16 vCPUs (AMD EPYC).", "Our DFT code, r²SCAN single point with band energies (17 atoms, 6×6×6 k-mesh, bands at 57 k-points): 17 s on 16 vCPUs (AMD EPYC).", "Together these used 81 vCPU-minutes."]}}